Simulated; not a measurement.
{"formula": "Na2Ag3Br8", "space_group": "C2/m", "property": "band gap", "method": {"name": "HSE06, without phonons or spin–orbit coupling", "program": "dft", "known_error": "In our tests HSE06 left no gap in two magnets that are measured to have one of about 1 eV or more."}, "notes": ["The calculation keeps the crystal's symmetry, so it could miss a gap that needs orbitals or charges to order, or atoms to pair.", "The remaining notes are on the crystal's structure and ground state.", "Without a U, r²SCAN+rVV10 can turn an insulating oxide or halide with moments into a metal.", "r²SCAN+rVV10 can give a metal moments that are too large, or that the real one lacks, and can choose the wrong order."], "caution": "Some of these results are doubtful; see the notes after them.", "values": {"band_gap_eV": 0.0, "sizes_of_the_largest_moments_within_atomic_spheres_μB": {"Ag": 0.28, "Br": 0.24}}, "structure": {"cell": {"a": 14.009, "b": 7.459, "c": 7.399, "beta": 105.53}, "sites": [["Na", "4i", 0.2604, 0, 0.827], ["Ag", "2a", 0, 0, 0], ["Ag", "4h", 0, 0.2546, 0.5], ["Br", "4i", 0.1208, 0, 0.4448], ["Br", "4i", 0.3703, 0, 0.5268], ["Br", "8j", 0.1105, 0.2424, 0.9203]], "relaxed_in": "r²SCAN+rVV10", "starting_structure": "a calculated one from the Alexandria database"}, "ground_state": {"method": "r²SCAN+rVV10", "program": "dft", "energy_above_hull_meV_per_atom": 54, "band_gap_eV": 0.0, "magnetic_order": "ferromagnetic", "kind_of_order_is_decided_in_this_method": false}, "notes_on_the_results": {"notes": ["It isn't counted as a half-metal in HSE06: the majority spin has a gap of 3.77 eV, but the Fermi level lies at or beyond its lower edge.", "HSE06's run for the gap ends with other moments than the ground state's: the net moment per formula unit goes from 1.02 to 2.50 μB.", "The remaining notes are on the crystal's structure and ground state.", "The magnetic order is undecided, since the lowest states are too close to rank with confidence."]}, "run_times": {"this_property": ["HSE06 single point with band energies (13 atoms, 48 k-points, bands at 12 k-points, spin-polarised): 2.1 min on 16 vCPUs (Intel Xeon).", "PBEsol+U single point (13 atoms, 6 k-points, spin-polarised): 5 s on 4 vCPUs (Intel Xeon).", "HSE06 single point (13 atoms, 48 k-points, spin-polarised): 2.1 min on 16 vCPUs (Intel Xeon).", "Together these used 67 vCPU-minutes."]}}